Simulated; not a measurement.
{"formula": "Ag5Sn2Te7", "space_group": "C2", "property": "Mössbauer parameters", "of": {"nucleus": "119Sn"}, "method": {"name": "r²SCAN+rVV10", "program": "dft", "known_error": "In our tests its isomer shifts missed 27 measured ones by 0.12 mm/s on average, and its splittings were typically a quarter off, and too large for tin(II)."}, "notes": ["The parameters are for atoms at rest. Velocities are for the γ ray of 23.87 keV. The splitting has the sign of eQVzz, for the excited level's tabulated quadrupole moment Q of −132 mb (Stone, IAEA, INDC(NDS)-0833, 2021).", "The isomer shift is against CaSnO₃ or SnO₂, from the density at the nucleus by a straight line that is fitted to the measured shifts of 27 sites. How well it ranks similar crystals hasn't been tested.", "Spin–orbit coupling is left out, which can move the gradients at and beside Sn and Te. In our tests it moved some heavy elements' by next to nothing, and Bi's in Bi₂Se₃ by over half."], "structure": {"cell": {"a": 14.2, "b": 6.446, "c": 10.03, "beta": 98.82}, "sites": [["Ag", "2a", 0, 0, 0], ["Ag", "4c", 0.1424, 0.0213, 0.4331], ["Ag", "4c", 0.2098, 0.513, 0.1415], ["Sn", "4c", 0.074, 0.498, 0.7203], ["Te", "2b", 0, 0.7613, 0.5], ["Te", "4c", 0.0724, 0.2554, 0.2124], ["Te", "4c", 0.1459, 0.7662, 0.9269], ["Te", "4c", 0.2204, 0.2649, 0.6444]], "relaxed_in": "r²SCAN+rVV10", "starting_structure": "a guess, made by putting other elements into another crystal's structure, and relaxing or resizing it with learned potentials"}, "values": {"sites": {"Sn": {"isomer_shift_mm_per_s": 2.01, "quadrupole_splitting_mm_per_s": -0.64, "Vzz_1e21_V_per_m2": 7.67, "asymmetry": 0.1, "Vzz_axis": "towards a neighbouring Te"}}}, "ground_state": {"method": "r²SCAN+rVV10", "program": "dft", "energy_above_hull_meV_per_atom": 38, "magnetic_order": "none"}, "notes_on_the_results": {"notes": ["By Löwdin's projections, Sn's valence shell holds 1.42 s and 2.23 p electrons, of which the p orbital along the axis of Vzz holds 0.72 electrons, and the two across it 0.76 each on average. These counts move charge from anions to cations, so they compare only between sites with like neighbours, and to about 0.03 electron. In our tests an imbalance of under 0.2 electron followed the gradient poorly. In a few test crystals an s electron was worth about +3.6 mm/s of shift, and a p electron −0.4."]}, "run_times": {"this_property": ["r²SCAN+rVV10 single point with electric field gradients, 2 runs (14 atoms): 33 s (200 k-points) and 80 s (480 k-points) on 16 vCPUs (AMD EPYC).", "r²SCAN+rVV10 single point (14 atoms, 200 k-points): 58 s on 16 vCPUs (AMD EPYC).", "Together these used 46 vCPU-minutes."]}}